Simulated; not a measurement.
{"formula": "La4Ni3Pd", "space_group": "Pmm2", "property": "orbital make-up of the electronic states", "method": {"name": "r²SCAN, with Löwdin's projections of the states", "program": "our DFT code", "known_error": "In our tests on 61 crystals, our DFT code and VASP agreed within 0.05 eV on a centre and 1 point on a share nine times in ten, but another choice of orbitals often changes a share by 10 to 60% of itself, and typically moves a centre by 0.1 eV, or by 0.3 for an early metal's d and 0.7 for a metal's p."}, "notes": ["Our DFT code projects the states on free atoms' orbitals, made orthogonal by Löwdin's method, and our own script averages over energy, so counts and shares are approximate.", "A shell's centre is the mean energy of the middle 80% of its filled states, over all its element's atoms, and its marks are the means around their 10% and 90% points. Its count includes its share of the bonds, so a formally empty shell has one too.", "Energies are from the Fermi level, and states are counted down to −12 eV, or −17 for La 5d. A shell may have gaps between its marks, so its centre is a mean and needn't be a level. Weight in a distant band can pull a mark far out, and the centre too.", "Densities of states are of both spins, and are converged to about 5%, except beside narrow peaks and in dips. Those at the Fermi level are averaged over about 0.1 eV, so beside a steep edge they take in its tail.", "The rest of the states lies in shells that aren't named, such as most elements' outer s, or in no orbital, as between the atoms. Most metals' empty p shells aren't projected on, so their neighbours' counts and shares take in part of that weight.", "The d shell of La is wide enough to take in part of the neighbours' states, so its weight in the filled states and at the Fermi level can be too high.", "The f shell of La is empty in the free atom, so its count is mixed in from other states, and its weight in the filled states and at the Fermi level depends much on the projection."], "values": {"filled_shells": {"La 5d": {"electrons_per_atom": 2.3, "centre_eV": -2.0, "lower_mark_eV": -3.8, "upper_mark_eV": -0.3}, "La 4f": {"electrons_per_atom": 0.2, "centre_eV": -1.67, "lower_mark_eV": -3.4, "upper_mark_eV": -0.3}, "Ni 3d": {"electrons_per_atom": 8.9, "centre_eV": -1.75, "lower_mark_eV": -2.5, "upper_mark_eV": -1.2}, "Pd 4d": {"electrons_per_atom": 9.2, "centre_eV": -3.59, "lower_mark_eV": -4.1, "upper_mark_eV": -2.6}}, "states_at_the_fermi_level_per_eV_per_atom": 0.72, "mean_states_per_eV_per_atom_in_ranges_from_the_fermi_level": {"−1.5 to 0 eV": 1.11, "−0.3 to 0 eV": 0.73, "0 to 0.3 eV": 0.83, "0 to 1.5 eV": 1.07}, "shares_at_the_fermi_level_percent": {"La 5d": 58, "Ni 3d": 14, "La 4f": 6, "Pd 4d": 2, "the rest": 20}, "states_at_the_fermi_level_per_eV_per_atom_of_its_element": {"La 5d": 0.84, "La 4f": 0.081, "Ni 3d": 0.27, "Pd 4d": 0.1}}, "structure": {"cell": {"a": 3.894, "b": 4.492, "c": 10.72}, "sites": [["La", "1a", 0, 0, 0], ["La", "1b", 0, 0.5, 0.279], ["La", "1c", 0.5, 0, 0.4968], ["La", "1d", 0.5, 0.5, 0.7585], ["Ni", "1a", 0, 0, 0.7033], ["Ni", "1b", 0, 0.5, 0.5586], ["Ni", "1c", 0.5, 0, 0.2202], ["Pd", "1d", 0.5, 0.5, 0.0544]], "relaxed_in": "r²SCAN", "starting_structure": "a calculated one from the Alexandria database"}, "ground_state": {"method": "r²SCAN", "program": "our DFT code", "energy_above_hull_meV_per_atom": 11, "magnetic_order": "none"}, "notes_on_the_results": {"notes": ["Within 1.5 eV of the Fermi level the density of states, per eV and atom and averaged over about 0.1 eV, is highest (3.49) at the lower end of that range. Within 1.5 eV of the Fermi level it is lowest (0.25) at −0.80 eV."]}, "run_times": {"this_property": ["Our DFT code, r²SCAN single point with density of states (8 atoms, 288 k-points, 1,530-point k-mesh for the density of states): 52 s on 16 vCPUs (AMD EPYC)."]}}